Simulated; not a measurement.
{"material": "amorphous ZrO₂", "defect": "H in place of O", "method": "These results are calculated by density functional theory, in the hybrid HSE06 unless a key names another functional. The film is modelled by 6 periodic cells, with no surface, which were chosen from 12 for a low energy and a wide gap. First the learned potential PET-MAD-S 1.6 quenched them from the melt at about 70 K/ps, with springs to keep hot anions from pairing. r²SCAN then aged each by keeping whichever of over 100 local disturbances lowered it, and r²SCAN+rVV10 relaxed it to zero stress. Plain r²SCAN then relaxed its atoms once more. Each site is a random O atom of a cell. The film only relaxes about the defect, and isn't melted or annealed with it, so an impurity that was there during growth may be bonded otherwise. Our plane-wave PAW DFT code relaxed each charge at fixed volume and spin, first in r²SCAN (500 eV) from distorted starts and from the neighbouring charges' structures, and then in HSE06 (450 eV) from the best of those, at Γ. Spin–orbit coupling and zero-point motion are left out. Charged cells have Kumagai and Oba's correction, and vertical levels that of Gake et al., both in our own code, with the film's dielectric constants from perturbation theory in r²SCAN, at Γ in one to three of its cells.", "known_error": "In our tests, mostly on vacancies, H and main-group guests in oxides and nitrides, a site's thermodynamic level in HSE06 moved by 0.05 eV in VASP at the same structures (root mean square), by 0.2 in a cell four times as large, and by 0.2 with 60% more starts, which moved a mean of six sites by 0.1. Most hardly moved, and a few by 1 eV or more. Those starts moved HSE06's vertical levels by 0.4 eV, and formation energies in both HSE06 and r²SCAN by 0.2, apart from two sites in Si₃N₄. Where we compared them, HSE06's gaps of such cells lay from about 1.5 eV under measured ones (SiO₂ and AlN) to about 1 over (Nb₂O₅), so whether a level near an edge is in a real film's gap isn't settled.", "check_against_measurements": "In HSE06, eleven vertical levels in amorphous oxides were 0.9 eV from measured absorption, photoemission and detrapping energies (root mean square), which misses our bar of 0.6, though an absorption also has the attraction that these leave out. The error in a change was 1.2 eV, against 2.1 for predicting none. HSE06's thermodynamic levels in two silicate glasses failed against redox potentials in melts: under 80% of pairs were in order, and changes were worse than predicting none. A melt compensates each charge and these cells don't, and the errors follow the defect's charge, by about 1 eV for each unit.", "definitions": "A level is the Fermi level at which two relaxed charges are equal in energy, whatever barrier lies between them. A vertical level keeps the atoms of its first charge, and has no attraction between electron and hole. Each method's edges are its own highest filled and lowest empty levels of the same cell with nothing added. They can be tail states, and they and the film's own traps can lie on the miscoordinated atoms that a fast quench leaves. U is the level at which a charge gains an electron less that at which it loses one. It is given only at sites where every carrier is on or beside the defect, so its mean needn't be the difference of the mean levels. A carrier counts as spread if under about half of it lies in a sphere of 15 atoms' volume. So small a cell can't hold a shallow, hydrogen-like state. A state with no unpaired electron is spin-restricted. Each method has its own state of each charge, which is the lowest that it found, except that one with a spread carrier has to be 0.7 eV lower to count, and one with a carrier trapped elsewhere 0.5 eV. Charges that weren't tried can be lower, as the film itself can trap further carriers. A bond is any contact within 0.45 Å of the covalent radii's sum that no third atom bridges at over 80°. Formation energies have the Fermi level at the method's own valence edge, and exchange atoms with H₂ molecules and O₂ molecules. They leave out what the glass itself gained, where undoing the defect shows a gain. An atom's spin or share is that in its Voronoi cell.", "charges_tried": ["+1", "0", "−1"], "site": "6 of 6", "place_angstrom": [1.33, 9.78, 9.16], "bonds_of_the_O_that_was_there_in_r2scan": "Zr at 2.08, Zr at 2.14, Zr at 2.17 Å", "the_host_cells_atoms_by_number_of_bonds_in_r2scan": {"O": {"2": 3, "3": 46, "4": 23}, "Zr": {"5": 1, "6": 15, "7": 19, "8": 1}}, "structure_before_relaxing_made_from_the_r2scan_host": {"lattice_angstrom": [[10.994, 0.081, 0.074], [0.081, 10.905, 0.126], [0.074, 0.126, 11.398]], "positions_angstrom": {"O1": [4.86, 6.27, 2.72], "O2": [1.56, 4.63, 2.19], "O3": [8.63, 9.08, 5.44], "O4": [1.15, 8.59, 0.86], "O5": [3.17, 3.55, 7.18], "O6": [1.29, 1.63, 1.76], "O7": [3.25, 0.79, 4.55], "O8": [8.78, 1.88, 11.35], "O9": [1.94, 6.89, 8.3], "O10": [4.23, 0.2, 7.14], "O11": [4.74, 4.0, 4.58], "O12": [1.36, 8.25, 5.72], "O13": [10.68, 7.02, 3.38], "O14": [9.12, 9.49, 0.29], "O15": [6.85, 5.17, 5.95], "O16": [9.93, 2.84, 2.06], "O17": [4.96, 5.86, 8.53], "O18": [7.55, 9.6, 9.31], "O19": [2.74, 5.62, 5.71], "O20": [7.05, 10.8, 6.62], "O21": [7.15, 7.21, 10.56], "O22": [6.08, 8.7, 4.34], "O23": [2.41, 1.27, 8.63], "O24": [8.53, 10.79, 3.04], "O25": [8.61, 3.41, 7.22], "O26": [5.68, 0.13, 3.44], "O27": [7.58, 5.42, 1.07], "O28": [0.25, 1.06, 4.26], "O29": [7.29, 3.99, 10.38], "O30": [9.87, 10.48, 9.27], "O31": [3.7, 9.11, 5.3], "O32": [3.99, 8.4, 8.26], "O33": [10.1, 6.32, 1.08], "O34": [4.88, 6.81, 5.82], "O35": [9.74, 4.17, 11.08], "O36": [2.22, 6.03, 0.09], "O37": [5.79, 3.35, 7.77], "O38": [5.4, 1.76, 5.48], "O39": [8.26, 4.4, 3.23], "O40": [3.13, 10.69, 11.05], "O41": [10.56, 3.95, 4.82], "O42": [4.65, 7.76, 10.76], "O43": [3.84, 3.52, 2.21], "O44": [0.65, 4.57, 8.17], "O45": [1.56, 3.14, 10.99], "O46": [7.77, 1.54, 8.84], "O47": [0.28, 0.12, 0.01], "O48": [0.97, 2.34, 6.91], "O49": [8.19, 2.13, 5.07], "O50": [9.76, 0.25, 6.69], "O51": [10.43, 7.45, 10.1], "O52": [6.68, 10.76, 0.66], "O53": [9.17, 5.47, 8.89], "O54": [4.88, 5.27, 11.4], "O55": [10.93, 6.08, 6.26], "O56": [7.51, 7.74, 2.2], "O57": [3.2, 4.48, 9.71], "O58": [2.13, 3.36, 4.54], "O59": [9.99, 8.19, 7.39], "O60": [2.49, 6.91, 3.2], "O61": [8.65, 6.5, 4.8], "O62": [4.62, 2.54, 10.69], "O63": [10.85, 9.64, 4.29], "O64": [10.77, 2.22, 9.39], "O65": [2.59, 9.57, 2.97], "O66": [6.43, 2.47, 2.07], "O67": [5.2, 10.3, 9.78], "O68": [3.85, 0.82, 1.68], "O69": [1.78, 10.8, 6.7], "O70": [5.13, 8.7, 1.71], "O71": [6.96, 8.06, 7.41], "Zr72": [1.81, 3.17, 8.94], "Zr73": [4.86, 4.76, 6.45], "Zr74": [8.81, 6.31, 2.68], "Zr75": [0.59, 2.77, 3.28], "Zr76": [10.78, 2.15, 0.3], "Zr77": [8.27, 11.0, 10.63], "Zr78": [2.06, 10.68, 1.35], "Zr79": [8.59, 9.63, 7.56], "Zr80": [4.85, 0.69, 11.36], "Zr81": [5.99, 8.37, 9.26], "Zr82": [1.09, 4.3, 6.12], "Zr83": [8.92, 3.3, 9.26], "Zr84": [1.01, 6.73, 1.73], "Zr85": [5.31, 10.55, 5.5], "Zr86": [2.97, 1.64, 6.38], "Zr87": [1.74, 10.13, 4.79], "Zr88": [10.83, 6.56, 8.28], "Zr89": [9.38, 0.24, 4.6], "Zr90": [4.16, 8.17, 3.35], "Zr91": [8.58, 4.17, 5.24], "Zr92": [4.9, 2.08, 3.3], "Zr93": [6.91, 7.29, 5.61], "Zr94": [7.09, 1.93, 6.89], "Zr95": [8.93, 6.11, 10.81], "Zr96": [6.99, 9.75, 2.47], "Zr97": [0.28, 0.51, 7.99], "Zr98": [10.95, 9.33, 10.79], "Zr99": [10.35, 7.87, 5.25], "Zr100": [8.01, 3.36, 1.32], "Zr101": [3.33, 10.3, 8.94], "Zr102": [2.94, 4.11, 0.49], "Zr103": [3.01, 7.53, 6.56], "Zr104": [3.26, 4.99, 3.58], "Zr105": [5.44, 4.09, 9.67], "Zr106": [3.37, 6.56, 9.74], "Zr107": [5.81, 6.78, 0.9], "H108": [1.33, 9.78, 9.16]}}, "gap_in_hse06_ev": 5.24, "gap_in_r2scan_ev": 4.07, "levels": [{"charges": "+1/0", "above_valence_edge_in_hse06_ev": 4.62, "below_conduction_edge_in_hse06_ev": 0.62, "above_valence_edge_in_r2scan_ev": 3.77, "notes_on_hse06": ["Here the spin changes on the atoms beside the H, and hardly on the H itself."]}, {"charges": "0/−1", "above_valence_edge_in_hse06_ev": 4.31, "below_conduction_edge_in_hse06_ev": 0.93, "above_valence_edge_in_r2scan_ev": 3.5, "notes_on_hse06": ["Here the spin changes on the atoms beside the H, and hardly on the H itself."]}, {"charges": "+1/−1", "above_valence_edge_in_hse06_ev": 4.47, "below_conduction_edge_in_hse06_ev": 0.77, "above_valence_edge_in_r2scan_ev": 3.64}], "vertical_levels": [{"from_charge": "0", "to_charge": "+1", "above_valence_edge_in_hse06_ev": 3.65, "below_conduction_edge_in_hse06_ev": 1.59}], "u_by_charge_in_hse06_ev": {"0": -0.31}, "states_in_hse06": [{"charge": "+1", "unpaired_electrons": 0, "lowest_of_the_charges_tried_at_fermi_levels": "below 4.47 eV", "formation_energy_in_hse06_ev": 0.89, "formation_energy_in_r2scan_ev": 1.84, "correction_included_in_hse06_ev": 0.04, "bonds_of_the_added_H": "Zr at 2.14, Zr at 2.27, Zr at 2.31 Å", "unpaired_electrons_tried_in_either_method": [0], "starts": {"HSE06": 1, "r²SCAN": 7}, "largest_force_ev_per_angstrom": 0.019, "relaxed_positions_of_atoms_that_moved_over_0.15_angstrom": {"Zr98": [10.84, 9.34, 10.9]}}, {"charge": "0", "unpaired_electrons": 1, "carriers": "on or beside the defect", "formation_energy_in_hse06_ev": 5.52, "formation_energy_in_r2scan_ev": 5.62, "bonds_of_the_added_H": "Zr at 2.07, Zr at 2.17, Zr at 2.18 Å", "atoms_with_most_spin": [{"atom": "Zr101", "spin": 0.32, "from_the_added_atom_angstrom": 2.1, "bonds": "O at 2.04, H at 2.07, O at 2.10, O at 2.11, O at 2.13, O at 2.16, O at 2.75 Å"}, {"atom": "Zr106", "spin": 0.17, "from_the_added_atom_angstrom": 3.9, "bonds": "O at 2.02, O at 2.07, O at 2.11, O at 2.13, O at 2.17, O at 2.37, O at 2.69 Å"}, {"atom": "H108", "spin": 0.12}], "other_minima": [{"uncorrected_energy_over_this_in_hse06_ev": -0.14, "unpaired_electrons": 1, "carriers": "some trapped elsewhere in the film"}], "unpaired_electrons_tried_in_either_method": [1], "starts": {"HSE06": 2, "r²SCAN": 13}, "largest_force_ev_per_angstrom": 0.026}, {"charge": "−1", "unpaired_electrons": 0, "carriers": "on or beside the defect", "lowest_of_the_charges_tried_at_fermi_levels": "above 4.47 eV", "formation_energy_in_hse06_ev": 9.83, "formation_energy_in_r2scan_ev": 9.11, "correction_included_in_hse06_ev": 0.13, "bonds_of_the_added_H": "Zr at 2.09, Zr at 2.18, Zr at 2.28 Å", "other_minima": [{"uncorrected_energy_over_this_in_hse06_ev": 0.34, "unpaired_electrons": 2, "carriers": "some trapped elsewhere in the film"}], "unpaired_electrons_tried_in_either_method": [0, 2], "starts": {"HSE06": 2, "r²SCAN": 20}, "largest_force_ev_per_angstrom": 0.035, "relaxed_positions_of_atoms_that_moved_over_0.15_angstrom": {"O62": [4.63, 2.46, 10.52], "O69": [1.76, 10.68, 6.83], "Zr86": [3.04, 1.57, 6.5], "Zr98": [11.13, 9.36, 10.7], "Zr101": [3.14, 10.17, 8.97], "Zr106": [3.28, 6.7, 9.71], "H108": [2.17, 8.57, 9.89]}}]}